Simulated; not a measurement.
{"formula": "CaCoO3", "space_group": "Pnma", "property": "electric field gradients and quadrupole couplings", "method": {"name": "r²SCAN+U (U = 2.3 eV on Co)", "program": "dft", "known_error": "In our tests on 74 crystals, none a known magnet or with a U, 83 quadrupole couplings lay typically 10% from the measured ones, but small ones can be far off, and in four salts with nearly degenerate d orbitals Fe's Mössbauer splittings were mostly 1.6 to 3 times too large."}, "notes": ["The gradients are for atoms at rest. Vzz is the tensor's principal value of largest size. A coupling is the size of eQVzz/h, for the isotope's tabulated quadrupole moment Q (Stone, IAEA, INDC(NDS)-0833, 2021). A site's number counts its element's sites in the structure's order.", "The remaining notes are on the crystal's structure and ground state.", "r²SCAN+U can choose the wrong magnetic order, or give one to a crystal that really has none."], "caution": "Some of these results are doubtful; see the notes after them.", "structure": {"cell": {"a": 5.526, "b": 7.441, "c": 5.243}, "sites": [["Ca", "4c", 0.0604, 0.25, 0.4905], ["Co", "4a", 0, 0, 0], ["O", "4c", 0.4767, 0.25, 0.5841], ["O", "8d", 0.1851, 0.5383, 0.727]], "relaxed_in": "r²SCAN+U (U = 2.3 eV on Co)", "starting_structure": "a calculated one from the Open Quantum Materials Database"}, "values": {"sites": {"Ca": {"Vzz_1e21_V_per_m2": -2.31, "asymmetry": 0.09, "isotope": "43Ca", "quadrupole_coupling_size_MHz": 2.28, "highest_NQR_line_MHz": 0.487}, "Co": {"Vzz_1e21_V_per_m2": 9.48, "asymmetry": 0.14, "Vzz_axis": "towards a neighbouring O", "isotope": "59Co", "quadrupole_coupling_size_MHz": 96.2, "highest_NQR_line_MHz": 20.6}, "O1": {"Vzz_1e21_V_per_m2": 13.5, "asymmetry": 0.33, "isotope": "17O", "quadrupole_coupling_size_MHz": 8.33, "highest_NQR_line_MHz": 2.45}, "O2": {"Vzz_1e21_V_per_m2": 10.4, "asymmetry": 0.31, "isotope": "17O", "quadrupole_coupling_size_MHz": 6.44, "highest_NQR_line_MHz": 1.9}}}, "ground_state": {"method": "r²SCAN+U", "program": "dft", "energy_above_hull_meV_per_atom": 102, "magnetic_order": "antiferromagnetic"}, "notes_on_the_results": {"notes": ["Among the atoms of Co, Vzz lies along 4 different directions.", "By Löwdin's projections, Co's d orbitals hold 6.96 electrons, and dxy + dx²−y² − (dxz + dyz)/2 − dz² is +0.62, with z along the axis of Vzz. These counts move charge from anions to cations, so they compare only between sites with like neighbours, and to about 0.03 electron. A positive imbalance makes Vzz more positive, but uneven p orbitals, which aren't counted, often outweigh it.", "At Ca, O1 and O2, a coarser mesh of k-points may change the gradient by up to a quarter, or by 0.04 × 10²¹ V/m² where it is small.", "The gradients are those of the magnetic state, whose order, uneven filling of the orbitals or slight distortion can give a site a gradient or an asymmetry that the structure's symmetry forbids. Where it makes a site's atoms differ, the largest is given. Vzz runs from −2.31 to −1.86 at Ca and from +9.3 to +10.4 at O2. An NQR line leaves out the hyperfine field of that order, which would split it.", "The remaining notes are on the crystal's structure and ground state.", "In its magnetic order, a distortion shifts atoms by up to 0.04 Å, which is averaged out in the structure that is given.", "The electrons with a U may settle in several states, and this is the lowest that a search found in this cell.", "The crystal comes out as a metal with its U, which suits insulators: a U favours moments, and an order of charges or orbitals that would open a gap can be missed."]}, "run_times": {"this_property": ["r²SCAN+U single point with electric field gradients, 2 runs (40 atoms, spin-polarised): 2.6 min (120 k-points) and 3.4 min (240 k-points) on 16 vCPUs (AMD EPYC).", "r²SCAN+U single point (40 atoms, 256 k-points, spin-polarised): 5.1 min on 16 vCPUs (AMD EPYC).", "Together these used 3.0 vCPU-hours."]}}